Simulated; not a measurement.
{"formula": "US2Br2", "space_group": "C2/m", "property": "effective masses", "method": {"name": "r²SCAN+rVV10 without spin–orbit coupling or phonons, as the bare bands' conductivity masses, averaged over each edge's carriers at 300 K", "program": "The DFT code and BoltzTraP2 26.3.1"}, "notes": ["The layers lie in the ab plane.", "A carrier's mass is the harmonic mean over directions.", "The distance to the next band is the least at one k-point, among the states within 0.1 eV of the edge.", "The moments are held in their order, which a real crystal may have lost at 300 K. Another order, even of nearly the same energy, can halve or double a heavy mass.", "Values are capped at 50 mₑ. A heavier mass is only rough, and the interpolation's noise can make it far too light.", "In reality an actinide's 5f bands are much changed by spin–orbit coupling and by correlation, which are left out, so the figures for any edge that is made of them are only a rough guide.", "The remaining notes are on the crystal's structure and ground state.", "A partly filled 5f shell has several states in r²SCAN, and a calculation can end in one that is up to 0.1 eV per atom above the lowest, with another gap and another ranking of the magnetic orders.", "The ground state's moments on uranium are the spins alone, without the orbital moments that spin–orbit coupling brings. The real moments on uranium, and their order, may be quite different, or they may vanish.", "r²SCAN puts the filled 5f levels of uranium too high and the empty ones too low, so the real gap may be much wider than r²SCAN's, as it was by 1.5 to 2 eV in our tests of three dioxides.", "r²SCAN+rVV10 can choose the wrong magnetic order, or give one to a crystal that really has none."], "caution": "Some of these results are doubtful; see the notes after them.", "values": {"electron_mass_mₑ": 22, "electron_masses_by_direction_mₑ": {"at 9° from the normal to the bc plane": 9.4, "at 9° from c": 35, "along b": "over 50"}, "electron_mass_within_layers_mₑ": 19, "electron_density_of_states_mass_mₑ": 11, "effective_density_of_conduction_states_at_300_K_per_cm3": 9.5e+20, "distance_to_the_next_conduction_band_of_its_spin_eV": 0.0, "hole_mass_mₑ": "over 50", "hole_masses_by_direction_mₑ": {"along a": 30, "normal to the ab plane": "over 50", "along b": "over 50"}, "hole_mass_within_layers_mₑ": "over 50", "hole_density_of_states_mass_mₑ": 24, "effective_density_of_valence_states_at_300_K_per_cm3": 3e+21, "distance_to_the_next_valence_band_of_its_spin_eV": 0.0}, "structure": {"cell": {"a": 7.089, "b": 12.799, "c": 7.033, "beta": 111.78}, "sites": [["U", "4g", 0, 0.1447, 0], ["S", "4i", 0.1325, 0, 0.3139], ["S", "4i", 0.311, 0, 0.1399], ["Br", "8j", 0.2366, 0.1985, 0.7483]], "relaxed_in": "r²SCAN+rVV10", "starting_structure": "a calculated one, made by putting other elements into a structure from the Materials Project or the Crystallography Open Database and relaxing it with the learned potential PET-OMat"}, "ground_state": {"method": "r²SCAN+rVV10", "program": "dft", "energy_above_hull_meV_per_atom": 0, "magnetic_order": "antiferromagnetic"}, "notes_on_the_results": {"notes": ["Electrons: 9.42 mₑ at 9° from the normal to the bc plane, 34.9 at 9° from c and 220 along b, with a harmonic mean of 21.5. Within the layers the mass runs from 9.76 mₑ along a to 220 along b, with a harmonic mean of 18.7, or 16.3 with the heavier counted as 50. Their density-of-states mass, with all bands and valleys, is 11.2 mₑ. At the edge's own wavevector, the next band of its spin lies 0.13 eV higher. Among the states within 0.1 eV of the edge, that vertical distance falls to zero.", "Holes: 30.0 mₑ along a, 93 normal to the ab plane and 1400 along b, with a harmonic mean of 67. Within the layers the mass runs from 30.0 mₑ along a to 1400 along b, with a harmonic mean of 59, or 37.5 with the heavier counted as 50. Their density-of-states mass, with all bands and valleys, is 24.2 mₑ. At the edge's own wavevector, the next band of its spin lies 0.03 eV lower. Among the states within 0.1 eV of the edge, that vertical distance falls to zero.", "The gap of these bands, 0.99 eV, is well under HSE06's, 2.66, so their edges may be other states than the real ones, or have other shapes.", "The magnetic cell is twice as large as the crystal's primitive cell. That folds the bands, so the next band can be the same one, brought from another wavevector.", "A check of the slopes at some points suggests that the interpolation makes the electrons about 11% too heavy."], "on_the_method": {"known_error": "We have no test on magnets or on bands as narrow as its electrons' and holes', whose masses depend strongly on the functional, and whose real carriers often hop as small polarons."}}, "run_times": {"this_property": ["r²SCAN+rVV10 single point with band energies, 6 runs (20 atoms, 80 k-points, spin-polarised): from 20 s (bands at 1 k-point) to 2.6 min (bands at 320 k-points) on 16 vCPUs (Intel Xeon), summing to 8.1 min.", "BoltzTraP2, band interpolation and Boltzmann transport (20 atoms, 18 bands, 180 irreducible k-points): 5 s on 4 vCPUs (Intel Xeon).", "Together these used 2.2 vCPU-hours."]}}